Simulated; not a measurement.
{"formula": "KNbO3", "space_group": "Pm-3m", "property": "relaxed structure and ground state", "method": {"name": "r²SCAN+D3", "program": "dft", "in_general": "The crystal is relaxed with density functional theory in a plane-wave PAW code, using r²SCAN+D3, with spin. That is r²SCAN, a meta-GGA functional, with the D3(BJ) correction for dispersion forces. DFT starts from a learned potential's guess (PET-MAD or PET-OMat) where that lies near the starting structure, and from the starting structure too where the guess goes far. A few collinear magnetic orders are tried wherever a moment survives, and the relaxation keeps the starting symmetry unless such an order lowers it. All this is at 0 K, for perfectly ordered crystals, without zero-point energy, spin–orbit coupling or a Hubbard U. D3 adds an attraction between pairs of atoms, whose strength goes by their elements and their numbers of neighbours. It is used with Becke–Johnson damping and without its three-body term. D4 has one, but its pair terms differ too, since they depend on charges and have other fitted numbers. In the binding between layers, chains or molecules, that difference outweighed the triples in about half of 38 crystals that we compared. For some elements the pairs' strength can change abruptly with the number of neighbours, which put steps of up to 75 meV per atom in the energies of their measured crystals as we scaled the cells. Such steps turned up with Cr, Mn, Fe, Co, Ni, Ge, Mo, Tc, Ru, Pd, In, Sn, W, Re, Tl and Pb, though seldom with some of them."}, "values": {"volume_Å3_per_atom": 12.67, "density_g_per_cm3": 4.72, "formation_energy_eV_per_atom": -2.804, "band_gap_eV": 1.96, "least_direct_gap_eV": 2.64, "magnetic_order": "none"}, "structure": {"cell": {"a": 3.986}, "sites": [["K", "1a", 0, 0, 0], ["Nb", "1b", 0.5, 0.5, 0.5], ["O", "3c", 0, 0.5, 0.5]], "relaxed_in": "r²SCAN+D3", "starting_structure": "a calculated one from the Materials Project", "before_relaxation": {"space_group": "Pm-3m", "cell": {"a": 4.09}, "sites": [["K", "1a", 0, 0, 0], ["Nb", "1b", 0.5, 0.5, 0.5], ["O", "3c", 0, 0.5, 0.5]]}}, "measured": ["Measured at an unlisted temperature, in space group Amm2: a = 3.971 Å, b = 5.697 Å and c = 5.720 Å (Katz and Megaw, Acta Crystallographica, 1967; COD 2310011). The relaxed volume is 2.1% smaller. The relaxed crystal is more symmetric than the measured one: its cell's shape differs by strains of up to 1.1%, and its atoms are displaced by up to 0.12 Å."], "notes_on_the_results": {"notes": ["Relaxed KNbO₃: space group Pm-3m, 5 atoms in the primitive cell, 12.67 Å³ per atom, 4.72 g/cm³", "Neighbours: K has 12 O at 2.82 Å [KO₁₂ cuboctahedron]. Nb has 6 O at 1.99 Å [NbO₆ octahedron]. O has 2 Nb at 1.99 Å (180° apart) and 4 K at 2.82 Å. The shortest K–Nb distance is 3.45 Å, K–K 3.99 Å and Nb–Nb 3.99 Å.", "Formation energy: −2.804 eV per atom, from bcc K (space group Im-3m), bcc Nb (space group Im-3m) and O₂ molecules.", "Magnetism: no moments survive from a start with parallel spins.", "Band gap (r²SCAN+D3): 1.96 eV, indirect, from R to Γ. The least direct gap is 2.64 eV, at Γ."]}, "run_times": {"this_calculation": ["The learned potential PET-MAD, first guess at the structure, which DFT may not use (5 atoms): 11 s on 4 vCPUs (AMD EPYC).", "r²SCAN+D3 single point, 2 runs (5 atoms): 2 s (686 k-points) and 5 s (128 k-points, spin-polarised) on 4 vCPUs.", "r²SCAN+D3 relaxation (5 atoms, 128 k-points, 4 steps): 3 s on 4 vCPUs (AMD EPYC).", "r²SCAN+D3 single point with band energies, 2 runs (5 atoms, 128 k-points): 1 s (bands at 4 k-points) and 2 s (bands at 44 k-points) on 4 vCPUs (Intel Xeon).", "s-dftd3, D3 dispersion energies at several volumes (5 atoms): 1 s on 4 vCPUs (AMD EPYC).", "Together these used 1.7 vCPU-minutes."]}}